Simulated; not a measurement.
{"formula": "NiGaV3Se8", "space_group": "R3m", "property": "surface energy and work function", "of": {"face": "(1 0 -1 1)", "terminations": ["V, with 3 Se at 1.18 Å beneath it as cut", "Ga, with 4 Se at 0.78 Å beneath it as cut"]}, "method": {"name": "r²SCAN on a slab", "program": "dft", "known_error": "In our r²SCAN tests on four faces of Fe and Ni, work functions were 0.25 to 1.0 eV too low, and Fe's mean surface energy matched measurement; other magnets' are untested."}, "notes": ["The slab was started in the crystal's magnetic order, and no other was tried at the face.", "The surface stress is rough: in our test on one face of a metal, it went from 0.8 to 1.9 N/m with the mesh and the thickness.", "The moments are sizes, for each element's outermost atoms, however deep those lie. Each is within a sphere whose radius is about 0.4 of its atom's shortest bond, so a change in that bond at the face changes the value by that alone.", "The cut breaks 6.6 V–Se (2.66 Å) and 2.2 Ga–Se (2.41 Å) bonds per nm², for the two new faces together.", "The slab's two sides differ, so its energy and stress are their means, and any pair of numbers is in the order of the terminations.", "The slab is bare and stoichiometric. A learned potential (PET-OMat) chose its cut and starting positions, from which r²SCAN relaxed it, with its middle held. A reconstruction may have been missed, and no other thickness was tried.", "The remaining notes are on the crystal's structure and ground state.", "r²SCAN's large moments can open a gap in a chalcogenide or pnictide of Fe, Co or Ni that is really a metal, as FeSe is, though a real gap may also be over twice as wide.", "r²SCAN can choose the wrong magnetic order, or give one to a crystal that really has none."], "caution": "Some of these results are doubtful; see the notes after them.", "values": {"mean_surface_energy_J_per_m2": 0.6, "work_function_eV": [4.51, 5.4], "mean_tensile_surface_stress_averaged_over_directions_N_per_m": -0.2, "outer_atoms_move_out_from_slab_middle_A": [{"V": -0.3}, {"Ga": -1.02}], "moment_within_spheres_of_topmost_atoms_μB": [{"V": 1.48, "Ni": 1.02}, {"V": 1.52, "Ni": 0.83}], "their_moment_within_spheres_in_the_crystal_μB": [{"V": 1.54, "Ni": 1.02}, {"V": 1.54, "Ni": 1.02}]}, "structure": {"cell": {"a": 7.232, "c": 17.883}, "sites": [["Ni", "3a", 0, 0, 0], ["Ga", "3a", 0, 0, 0.3799], ["V", "9b", 0.1434, 0.8566, 0.8439], ["Se", "3a", 0, 0, 0.2439], ["Se", "3a", 0, 0, 0.7518], ["Se", "9b", 0.1521, 0.8479, 0.0923], ["Se", "9b", 0.1671, 0.8329, 0.5908]], "relaxed_in": "r²SCAN", "starting_structure": "a calculated one, made by putting other elements into a structure from the Materials Project or the Crystallography Open Database and relaxing it with the learned potential PET-OMat", "slab": {"atoms": 52, "thickness_A": 11.8, "surface_cell": {"a": 7.23, "b": 12.63, "gamma": 90.0}}}, "ground_state": {"method": "r²SCAN", "program": "dft", "energy_above_hull_meV_per_atom": 5, "magnetic_order": "antiferromagnetic", "kind_of_order_is_decided_in_this_method": false}, "notes_on_the_results": {"notes": ["Those differ slightly, which adds to the error of any difference between the runs, and can by itself fail a check.", "Relaxing moves Ga atoms by up to 1.0 Å, so the values are of a face that has rearranged, and may no longer end as it was cut.", "The remaining notes are on the crystal's structure and ground state.", "The magnetic order is undecided, since the lowest states are too close to rank with confidence.", "The Ni ions lie on a symmetry axis and, by a rough count from the net moment, may have their d level partly filled, and no run started from a Jahn–Teller distortion that alternates from ion to ion. So r²SCAN could have missed a gap that needs such a distortion, or an order of the orbitals or charges."]}, "run_times": {"this_property": ["The learned potential PET-OMat, first guess at the structure, which DFT may not use (26 atoms): 13 s on 4 vCPUs (AMD EPYC).", "The learned potential PET-OMat, screening and relaxations of candidate slabs, 3 runs (at most 96 atoms): from 2.0 min (1 face) to 2.8 min (7 faces) on 16 vCPUs, summing to 7.4 min.", "r²SCAN relaxation in a fixed cell, 2 runs (52 atoms, 15 k-points, spin-polarised, cell with vacuum): 2.3 min (7 steps) and 2.3 min (6 steps) on 16 vCPUs (AMD EPYC).", "r²SCAN single point, 6 runs (spin-polarised): from 38 s (26 atoms, 64 k-points, cell with vacuum) to 4.4 min (26 atoms, 416 k-points) on 16 vCPUs, summing to 15 min.", "r²SCAN single point with band energies (52 atoms, 32 k-points, bands at 14 k-points, spin-polarised, cell with vacuum): 2.6 min on 16 vCPUs (AMD EPYC).", "r²SCAN relaxation in a fixed cell (26 atoms, 25 k-points, spin-polarised, cell with vacuum, 6 steps): 5.8 min on 16 vCPUs (AMD EPYC).", "Together these used 9.5 vCPU-hours.", "These runs were for 3 cuts of its faces together."]}}